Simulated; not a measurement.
{"formula": "Y3Mg3RhCuAl", "space_group": "P-6", "property": "orbital make-up of the electronic states", "method": {"name": "r²SCAN, with Löwdin's projections of the states", "program": "our DFT code", "known_error": "In our tests on 61 crystals, our DFT code and VASP agreed within 0.05 eV on a centre and 1 point on a share nine times in ten, but another choice of orbitals often changes a share by 10 to 60% of itself, and typically moves a centre by 0.1 eV, or by 0.3 for an early metal's d and 0.7 for a metal's p."}, "notes": ["Our DFT code projects the states on free atoms' orbitals, made orthogonal by Löwdin's method, and our own script averages over energy, so counts and shares are approximate.", "A shell's centre is the mean energy of the middle 80% of its filled states, over all its element's atoms, and its marks are the means around their 10% and 90% points. Its count includes its share of the bonds, so a formally empty shell has one too.", "Energies are from the Fermi level, and states are counted down to −12 eV, or −17 for Y 4d and Al 3p. A shell may have gaps between its marks, so its centre is a mean and needn't be a level. Weight in a distant band can pull a mark far out, and the centre too.", "Densities of states are of both spins, and are converged to about 5%, except beside narrow peaks and in dips. Those at the Fermi level are averaged over about 0.1 eV, so beside a steep edge they take in its tail.", "The rest of the states lies in shells that aren't named, such as most elements' outer s, or in no orbital, as between the atoms. Most metals' empty p shells aren't projected on, so their neighbours' counts and shares take in part of that weight.", "The d shell of Y is wide enough to take in part of the neighbours' states, so its weight in the filled states and at the Fermi level can be too high."], "structure": {"cell": {"a": 7.759, "c": 3.802}, "sites": [["Y", "3j", 0.3044, 0.0641, 0], ["Mg", "3k", 0.0856, 0.6577, 0.5], ["Rh", "1b", 0, 0, 0.5], ["Cu", "1c", "1/3", "2/3", 0], ["Al", "1f", "2/3", "1/3", 0.5]], "relaxed_in": "r²SCAN", "starting_structure": "a calculated one from the Open Quantum Materials Database"}, "values": {"filled_shells": {"Y 4d": {"electrons_per_atom": 2.3, "centre_eV": -1.76, "lower_mark_eV": -3.8, "upper_mark_eV": -0.2}, "Rh 4d": {"electrons_per_atom": 8.5, "centre_eV": -2.45, "lower_mark_eV": -3.1, "upper_mark_eV": -1.5}, "Cu 3d": {"electrons_per_atom": 9.8, "centre_eV": -3.13, "lower_mark_eV": -3.5, "upper_mark_eV": -2.7}, "Al 3p": {"electrons_per_atom": 2.8, "centre_eV": -1.66, "lower_mark_eV": -4.0, "upper_mark_eV": -0.4}}, "states_at_the_fermi_level_per_eV_per_atom": 0.84, "mean_states_per_eV_per_atom_in_ranges_from_the_fermi_level": {"−1.5 to 0 eV": 0.56, "−0.3 to 0 eV": 0.67, "0 to 0.3 eV": 0.72, "0 to 1.5 eV": 0.56}, "shares_at_the_fermi_level_percent": {"Y 4d": 57, "Al 3p": 9, "Rh 4d": 4, "Cu 3d": 1, "the rest": 30}, "states_at_the_fermi_level_per_eV_per_atom_of_its_element": {"Y 4d": 1.43, "Rh 4d": 0.28, "Cu 3d": 0.093, "Al 3p": 0.65}}, "ground_state": {"method": "r²SCAN", "program": "our DFT code", "energy_above_hull_meV_per_atom": 13, "magnetic_order": "none"}, "notes_on_the_results": {"notes": ["Within 1.5 eV of the Fermi level the density of states, per eV and atom and averaged over about 0.1 eV, is highest (0.84) at the Fermi level. It stays above half of that from −0.78 to +0.47 eV. Within 1.5 eV of the Fermi level it is lowest (0.34) at +0.65 eV."]}, "run_times": {"this_property": ["Our DFT code, r²SCAN single point with density of states (9 atoms, 324 k-points, 1,700-point k-mesh for the density of states): 27 s on 16 vCPUs (AMD EPYC)."]}}